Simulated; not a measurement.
{"formula": "Sc2Cr4Si3C3", "space_group": "C2/c", "property": "magnetic moments under pressure", "method": {"name": "r²SCAN, from cells of slightly less and more volume with the shape and atoms relaxed, at 0 K", "program": "dft", "known_error": "In our tests of r²SCAN on three strongly magnetic metals, the net moment's fall with pressure was within 12% of the measured one in two of them, but three times too small in YFe₂, and in 29 crystals whose d ln m/d ln V was 1 or more, another meta-GGA found no magnetic order in half, and typically differed by a factor of two in the rest."}, "notes": ["r²SCAN can give V, Cr or Mn moments that are too large, or that the real metal lacks, and may then make it far too soft. In one test, on ten metals in which a third or more of the atoms were of those elements and had at least 1 μB, three bulk moduli were 24 to 43% below the measured ones, and the rest within 18%.", "The remaining notes are on the crystal's structure and ground state.", "r²SCAN can give a metal moments that are too large, or that the real one lacks, and can choose the wrong order."], "values": {"log_moment_slope_with_log_volume": 3.59, "hydrostatic_bulk_modulus_GPa": 140}, "structure": {"cell": {"a": 8.883, "b": 5.14, "c": 12.821, "beta": 103.63}, "sites": [["Sc", "8f", 0.0412, 0.0805, 0.8851], ["Cr", "8f", 0.1101, 0.4075, 0.0808], ["Cr", "8f", 0.2272, 0.4209, 0.4193], ["Si", "4e", 0, 0.4292, 0.25], ["Si", "8f", 0.2425, 0.1567, 0.2502], ["C", "4c", 0.25, 0.25, 0], ["C", "8f", 0.0869, 0.2603, 0.5001]], "relaxed_in": "r²SCAN", "starting_structure": "a calculated one from the Open Quantum Materials Database"}, "ground_state": {"method": "r²SCAN", "program": "dft", "energy_above_hull_meV_per_atom": 0, "magnetic_order": "antiferromagnetic"}, "notes_on_the_results": {"notes": ["With 2% less and more volume (steps of 0.02 in ln V), and the shape and atoms relaxed, in the same magnetic order, the pressure changes by +2.94 and −2.66 GPa, which is a bulk modulus of 140 GPa. Each 1% of volume changes a by 0.36%, b by 0.35% and c by 0.29%, and the angles too.", "The integral of the spin density's size, which is 0.58 μB per atom, changes by −7.33% when squeezed and by +7.04% when stretched, so d ln m/d ln V is 3.59."]}, "run_times": {"this_property": ["r²SCAN relaxation in a fixed cell, 7 runs (24 atoms, 300 k-points, spin-polarised): from 86 s to 3.6 min (both of those: 2 steps) on 16 vCPUs, summing to 18 min."]}}